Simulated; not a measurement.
{"formula": "Ta3TeBr4Cl3", "space_group": "P3m1", "property": "effective masses", "method": {"name": "r²SCAN+rVV10 without spin–orbit coupling or phonons, as the bare bands' conductivity masses, averaged over each edge's carriers at 300 K", "program": "The DFT code and BoltzTraP2 26.3.1", "known_error": "We have no test on bands as narrow as its holes', whose masses depend strongly on the functional, and whose real carriers often hop as small polarons, while in our tests the electrons' masses of 12 semiconductors were 8% off HSE06's."}, "notes": ["A carrier's mass is the harmonic mean over directions.", "The distance to the next band is the least at one k-point, among the states within 0.1 eV of the edge."], "caution": "The crystal's structure or ground state is in some doubt; see the notes after the results.", "values": {"electron_mass_mₑ": 2.5, "electron_masses_by_direction_mₑ": {"in the ab plane": 5.3, "along c": 1.2}, "electron_density_of_states_mass_mₑ": 4.7, "effective_density_of_conduction_states_at_300_K_per_cm3": 2.5e+20, "conduction_bottom_at": "M", "distance_to_the_next_conduction_band_eV": 0.93, "hole_mass_mₑ": 9.0, "hole_masses_by_direction_mₑ": {"in the ab plane": 9.6, "along c": 7.9}, "hole_density_of_states_mass_mₑ": 10, "effective_density_of_valence_states_at_300_K_per_cm3": 8.3e+20, "valence_top_at": "M", "distance_to_the_next_valence_band_eV": 0.01}, "structure": {"cell": {"a": 7.07, "c": 6.655}, "sites": [["Ta", "3d", 0.135, 0.865, 0], ["Te", "1a", 0, 0, 0.3202], ["Br", "1b", "1/3", "2/3", 0.7782], ["Br", "3d", 0.5014, 0.4986, 0.2089], ["Cl", "3d", 0.8361, 0.1639, 0.7665]], "relaxed_in": "r²SCAN+rVV10", "starting_structure": "a calculated one, made by putting other elements into a structure from the Materials Project or the Crystallography Open Database and relaxing it with the learned potential PET-OMat"}, "ground_state": {"method": "r²SCAN+rVV10", "program": "dft", "energy_above_hull_meV_per_atom": 1, "magnetic_order": "none"}, "notes_on_the_results": {"notes": ["The remaining notes are on the crystal's structure and ground state.", "At its size, the gap in r²SCAN+rVV10 is typically 20 to 40% too narrow, by our tests, and can be under half the real one."]}, "run_times": {"this_property": ["r²SCAN+rVV10 single point with band energies (11 atoms, 5×5×5 k-mesh, bands at 27 k-points): 33 s on 4 vCPUs (Intel Xeon).", "r²SCAN+rVV10 single point with band energies, 4 runs (11 atoms, 5×5×5 k-mesh): from 15 s (bands at 320 k-points) to 25 s (bands at 144 k-points) on 16 vCPUs, summing to 81 s.", "BoltzTraP2, band interpolation and Boltzmann transport (11 atoms, 3 bands, 370 irreducible k-points): 3 s on 4 vCPUs (AMD EPYC).", "Together these used 24 vCPU-minutes."]}}